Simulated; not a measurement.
{"subject": "a clean grain boundary", "material": "Al (fcc)", "boundary": "Σ3 (110) twist boundary", "method": "Plane-wave PAW DFT in our DFT code, at 0 K, without vibrations or spin–orbit coupling. The cell is a periodic bicrystal of 62 atoms, with two equivalent boundaries about 15 Å apart. r²SCAN relaxed its atoms (to 0.01 eV/Å, from a shaken start in place of the program's test for saddles) and its third vector, with the other two held at r²SCAN's bulk lattice. The boundary's energy is the bicrystal's excess over the perfect crystal, on the same k-points in the plane. The work of separation is the energy to part one boundary into two faces in the same repeat, so it has no plastic work and no larger reconstruction. The faces are as the cut leaves them, and may keep part of the boundary. r²SCAN relaxed the faces on a coarser mesh, and their energy is on the bicrystal's. The values in PBEsol and RPBE are single points on r²SCAN's structures, scaled evenly to each method's own bulk volume. The bicrystal's mesh has 120 k-points, a Gaussian smearing of 0.15 eV is extrapolated to none, and the smooth cutoff's middle is 450 eV in r²SCAN, 450 eV in PBEsol and 450 eV in RPBE. The search for lower electronic states was on for these energies.", "search": "Potentials only proposed the structures. 809 trials, many with annealing, varied the grains' slide and the boundary's number of atoms, in repeats of up to 2 coincidence cells. Most ran on the learned potential NEP89, and the learned potential PET-MAD ranked the best. The first two searches, which were independent, ended on the same energy. r²SCAN relaxed 7 candidates, and this is the lowest that ended soundly, or the simplest within 0.003 J/m² plus 0.7% of it. The cut is the weakest that the potential found among 27 flat and wavy ones, with the two weakest compared in r²SCAN.", "lab_check": "This sort missed its lab check, of clean boundaries in metals. The median of three of our higher-energy boundaries stood for a polycrystal. The energies were measured hot, and ours are at 0 K. Works of separation are unchecked.", "our_tests": "These are of samples from all our crystals. Of 62 boundaries searched again, about three times as long and from other seeds, 4 fell by 3 to 5% in energy and no other by over 1%. In 30, grains 1.7 times as thick changed the energy by 1.3% on average (at most 6.5%), and the excess volume by 0.03 Å (10% of its mean). Relaxing 13 again, with no symmetry and the program's own tolerances and test for saddles, left 12 within 0.5%, while one grain of the other transformed. On six, VASP's r²SCAN was within 3% of our DFT code's in the work of separation, and in the energy within 4%, or 0.003 J/m² for a twin of 0.02.", "geometry": {"disorientation_deg": 60.0, "lower_grain's_directions": {"x": "[1-12]", "y": "[1-1-1]"}, "r²SCAN_lattice_constants_A": [3.995, 3.995, 3.995], "in_series": ["twist on (110), at 70.5° (the twist angle)"]}, "boundary_energy_J_m2": {"r²SCAN": 0.613, "PBEsol": 0.524, "RPBE": 0.462}, "work_of_separation_J_m2": {"r²SCAN": 1.75, "PBEsol": 1.91, "RPBE": 1.45}, "agreement": "The methods agree on the sign of the boundary's energy, and span 25% of r²SCAN's value. The methods agree on the sign of the work of separation, and span 26% of r²SCAN's value.", "r²SCAN_plain_faces": {"about": "r²SCAN relaxed the perfect crystal's slab, 14 Å thick or more and in its smallest repeat, at the flat cut on this plane that the potential found weakest. Where the grains' planes differ, it's the mean of their two slabs. The work to those faces is the work of that cleaving less the boundary's energy.", "work_of_cleaving_the_perfect_crystal_J_m2": 2.22, "work_of_separation_to_those_faces_J_m2": 1.61}, "r²SCAN_form": {"about": "A bond joins atoms within 3.41 Å. An atom is disturbed if its nearest shells, of twelve or more atoms, lie, as a root mean square, over a tenth of the shortest bond from their places in either grain. A hole's radius is the distance from its middle to the nearest nucleus. Counts are for one boundary.", "excess_volume_A3_per_A2": 0.44, "repeat_in_coincidence_cells": 1, "repeat's_area_A2": 33.9, "the_boundary's_plane_is": "no mirror or glide plane", "disturbed_atoms_per_nm2": 35.5, "net_bonds_missing_per_nm2": 17.7, "bonds_cut_in_separation_per_nm2": 41.4, "shortest_distances_A": {"bicrystal": {"Al–Al": 2.66}, "bulk": {"Al–Al": 2.82}}, "roomiest_hole's_radius_A": {"bicrystal": 2.15, "bulk": 2.0}}, "r²SCAN_sites": {"about": "The 6 most disturbed of the boundary's unlike sites, and then the bulk's.", "columns": ["element", "height_over_the_boundary_A", "in_each_repeat", "bonds", "shortest_bond_A", "mean_bond_A", "voronoi_volume_A3"], "rows": [["Al", 0.36, 2, 11, 2.74, 2.91, 18.5], ["Al", 0.57, 2, 11, 2.66, 2.85, 17.0], ["Al", 1.77, 2, 11, 2.77, 2.88, 17.8], ["Al", 1.82, 2, 11, 2.74, 2.83, 16.7], ["Al", 1.99, 2, 11, 2.66, 2.79, 15.9], ["Al", 3.23, 2, 11, 2.76, 2.83, 17.0], ["Al", "bulk", null, 12, 2.82, 2.82, 15.9]]}, "r²SCAN_other_forms": [{"repeat_in_coincidence_cells": 2, "boundary_energy_J_m2": 0.616, "excess_volume_A3_per_A2": 0.43}, {"repeat_in_coincidence_cells": 1, "boundary_energy_J_m2": 0.636, "excess_volume_A3_per_A2": 0.23}], "r²SCAN_structure": {"about": "The relaxed bicrystal, in Cartesian Å. One boundary lies at z = 15.02, and the other at about -1.", "cell": [[4.892, 0.0, 0.0], [0.0, 6.919, 0.0], [1.664, -0.716, 30.071]], "atoms": ["Al 4.56 1.12 0.33", "Al 2.84 5.77 0.40", "Al 1.20 3.46 0.55", "Al 2.06 1.14 1.80", "Al 0.40 5.78 1.82", "Al 3.66 3.45 1.89", "Al 4.49 1.15 3.24", "Al 2.85 5.76 3.24", "Al 1.22 3.46 3.30", "Al 2.04 1.15 4.65", "Al 0.41 5.77 4.67", "Al 3.67 3.46 4.69", "Al 4.48 1.15 6.08", "Al 2.85 5.77 6.09", "Al 1.22 3.46 6.10", "Al 3.67 3.46 7.49", "Al 2.04 1.15 7.50", "Al 5.30 5.77 7.50", "Al 1.23 3.46 8.90", "Al 4.49 1.15 8.92", "Al 2.85 5.77 8.93", "Al 3.67 3.46 10.29", "Al 2.04 1.16 10.34", "Al 5.30 5.77 10.35", "Al 1.24 3.47 11.70", "Al 4.49 1.14 11.77", "Al 2.83 5.78 11.79", "Al 3.69 3.46 13.03", "Al 2.05 1.15 13.19", "Al 5.22 5.80 13.26", "Al 1.33 3.50 14.46", "Al 4.50 1.28 14.65", "Al 2.07 6.42 15.38", "Al 3.78 4.20 15.59", "Al 2.78 1.91 16.79", "Al 4.51 -0.36 16.85", "Al 1.26 4.25 17.01", "Al 5.28 1.93 18.25", "Al 2.06 -0.35 18.27", "Al 3.69 4.24 18.35", "Al 2.86 1.94 19.68", "Al 4.50 -0.37 19.69", "Al 1.24 4.25 19.76", "Al 5.31 1.95 21.09", "Al 2.06 -0.36 21.12", "Al 3.69 4.26 21.15", "Al 2.87 1.95 22.51", "Al 4.50 -0.35 22.54", "Al 6.14 4.26 22.57", "Al 5.31 1.95 23.90", "Al 2.05 -0.35 23.96", "Al 3.70 4.26 23.98", "Al 2.86 1.97 25.31", "Al 4.50 -0.36 25.39", "Al 6.17 4.27 25.41", "Al 5.30 1.96 26.65", "Al 2.04 -0.35 26.81", "Al 3.77 4.30 26.87", "Al 2.78 2.01 28.07", "Al 4.48 -0.22 28.28", "Al 2.05 4.92 29.00", "Al 5.23 2.70 29.20"]}, "run_times": ["search for the boundary's low forms, on the learned potential NEP89 (in LAMMPS) and the learned potential PET-MAD, 2 runs: 305 to 516 s each on 16 vCPUs (AMD EPYC).", "r²SCAN relaxation of the bulk, in our DFT code (1 atoms): 8 s on 16 vCPUs (AMD EPYC).", "r²SCAN relaxation of one form of the boundary, with single points of it and of the perfect crystal, in our DFT code, 7 runs (62 to 124 atoms): 86 to 372 s each on 16 vCPUs (AMD EPYC, Intel Xeon).", "r²SCAN single points of the bicrystal and the perfect crystal, in our DFT code, 2 runs (62 to 64 atoms): 328 to 462 s each on 16 vCPUs (Intel Xeon).", "search for the weakest cut, on the learned potential PET-MAD (62 atoms): 52 s on 16 vCPUs (Intel Xeon).", "r²SCAN relaxation and single point of the cleaved cell, in our DFT code, 2 runs (62 atoms): 300 to 364 s each on 16 vCPUs (Intel Xeon, Intel Xeon Platinum 8488C).", "PBEsol relaxation of the bulk, in our DFT code (1 atoms): 8 s on 16 vCPUs (AMD EPYC).", "PBEsol single points of the bicrystal and the perfect crystal, in our DFT code (62 atoms): 151 s on 16 vCPUs (Intel Xeon 6975P-C).", "PBEsol single point of the cleaved cell, in our DFT code (62 atoms): 126 s on 16 vCPUs (Intel Xeon 6975P-C).", "RPBE relaxation of the bulk, in our DFT code (1 atoms): 9 s on 16 vCPUs (AMD EPYC).", "RPBE single points of the bicrystal and the perfect crystal, in our DFT code (62 atoms): 232 s on 16 vCPUs (Intel Xeon).", "RPBE single point of the cleaved cell, in our DFT code (62 atoms): 89 s on 16 vCPUs (AMD EPYC).", "r²SCAN single points of the bicrystal and the perfect crystal, in our DFT code (124 atoms): 312 s on 32 vCPUs (AMD EPYC 9755).", "search for the perfect crystal's weakest flat cut, on the learned potential PET-MAD (10 atoms): 22 s on 8 vCPUs (AMD EPYC).", "r²SCAN relaxation and single point of the cleaved cell, in our DFT code (10 atoms): 47 s on 8 vCPUs (AMD EPYC 9755)."]}